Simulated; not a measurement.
{"formula": "LaZrTaN3", "space_group": "P2_1/m", "property": "band gap", "method": {"name": "HSE06, without phonons or spin–orbit coupling, but for the values that name the coupling", "program": "dft", "known_error": "In our tests HSE06 closed several narrow gaps, of up to 0.3 eV, and an optical one of 0.75 eV. A zero can also be false where the real crystal has a lower symmetry."}, "notes": ["The calculation keeps the crystal's symmetry, so it could miss a gap that needs orbitals or charges to order, or atoms to pair."], "structure": {"cell": {"a": 5.803, "b": 3.317, "c": 8.567, "beta": 103.71}, "sites": [["La", "2e", 0.1454, 0.25, 0.1904], ["Zr", "2e", 0.7322, 0.25, 0.4514], ["Ta", "2e", 0.3778, 0.25, 0.86], ["N", "2e", 0.0685, 0.25, 0.6567], ["N", "2e", 0.533, 0.25, 0.6523], ["N", "2e", 0.7321, 0.25, 0.0159]], "relaxed_in": "r²SCAN", "starting_structure": "a calculated one from the Alexandria database"}, "values": {"band_gap_eV": 0.0, "band_gap_with_spin_orbit_eV": 0.0}, "ground_state": {"method": "r²SCAN", "program": "dft", "energy_above_hull_meV_per_atom": 54, "band_gap_eV": 0.0, "band_gap_with_spin_orbit_eV": 0.0, "magnetic_order": "none"}, "notes_on_the_results": {"notes": ["When HSE06 is made self-consistent with spin–orbit coupling, there is still no gap."]}, "run_times": {"this_property": ["HSE06 single point with band energies (12 atoms, 96 k-points, bands at 12 k-points): 29 s on 16 vCPUs (AMD EPYC).", "HSE06 single point (12 atoms, 96 k-points): 21 s on 16 vCPUs (AMD EPYC).", "r²SCAN+SOC single point with band energies (12 atoms, 168 k-points, with a search for the band edges over many further k-points): 26 s on 16 vCPUs (AMD EPYC).", "HSE06+SOC single point with band energies (12 atoms, 96 k-points, bands at 4 k-points): 3.1 min on 16 vCPUs (AMD EPYC).", "Together these used 70 vCPU-minutes."]}}